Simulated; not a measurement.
{"formula": "Sb2TeSe2", "space_group": "R3m", "property": "point defect", "of": {"defect": "Se vacancy", "site": ["Se", "3a", 0, 0, 0.8258]}, "method": {"name": "r²SCAN+rVV10 supercell at one k-point, searched from several starting structures in PBEsol, corrected for its size, and set against HSE06's band edges", "program": "VASP 6.6.1, with our DFT code for the band edges and the permittivity, and pydefect 0.10.1 for the correction", "known_error": "Seven anion vacancies' levels were 0.6 eV from measured ones on average; formation energies were 0.5 eV off for Schottky and Frenkel pairs, nearly all in halides, and a like calculation of neutral oxygen vacancies was 0.8 eV off."}, "notes": ["The remaining notes are on the crystal's structure and ground state.", "The ground state's two gaps alone don't show whether spin–orbit coupling has inverted the bands.", "Without spin–orbit coupling, a narrow gap in r²SCAN+rVV10 of a compound of Sb, Te, Hg or Tl can be too wide as well as too narrow.", "With spin–orbit coupling a gap in r²SCAN+rVV10 is usually too narrow, unless the bands are inverted, so it needn't be nearer the real one than the gap without."], "caution": "Some of these results are doubtful; see the notes after them.", "structure": {"cell": {"a": 4.116, "c": 29.679}, "sites": [["Sb", "3a", 0, 0, 0], ["Sb", "3a", 0, 0, 0.2097], ["Te", "3a", 0, 0, 0.3928], ["Se", "3a", 0, 0, 0.6041], ["Se", "3a", 0, 0, 0.8258]], "relaxed_in": "r²SCAN+rVV10", "starting_structure": "a calculated one from the Materials Project"}, "values": {"host_band_gap_eV": 0.64, "stable_charges": [2, 0], "further_charges_may_be_stable": true, "transition_levels": [{"charges": "+2/0", "above_valence_band_eV": 0.48, "below_conduction_band_eV": 0.16}], "formation_energy_with_fermi_level_at_valence_band_top_eV": {"+2": 0.27, "0": 1.23}, "formation_energy_with_fermi_level_in_mid_gap_eV": 0.91, "growth_for_these_energies": {"favours_the_defect": "most", "chemical_potentials_from_elements_at_0_K_eV": {"Se": -0.48}, "in_equilibrium_with": ["the phases into which the crystal would decompose, in its place", "elemental Sb", "solid Sb₂Te₂Se from the Materials Project"]}, "opposite_growth": {"chemical_potentials_from_elements_at_0_K_eV": {"Se": -0.24}, "in_equilibrium_with": ["the phases into which the crystal would decompose, in its place", "elemental Te", "solid Sb₂Se₃ from the Materials Project"], "adds_to_formation_energy_eV": 0.24}}, "ground_state": {"method": "r²SCAN+rVV10", "program": "our DFT code", "energy_above_hull_meV_per_atom": 9, "magnetic_order": "none"}, "notes_on_the_results": {"notes": ["Charges from +2 to 0 were calculated, in a supercell of 50 atoms whose images lie 10.9 Å apart. There, at one mean-value k-point, away from Γ, VASP relaxed eight defect structures with PBEsol, and then, with r²SCAN+rVV10, the best at each charge that the defect held. A relaxation stops, often at its first step in the second functional, once it is predicted to gain under 4 meV more in the first or 8 meV in the second, and that gain is counted. One that runs out of steps may have up to 50 meV left. The size correction (after Kumagai and Oba) uses a static permittivity of 21 to 189 by axis. Of two sites it is on the one that is lowest at a charge of +2, by 0.33 eV in PBEsol. Its other charges were started only there, and on another site its levels may differ.", "Aligned by the mean electrostatic potential, HSE06's valence-band top lies 0.07 eV below r²SCAN+rVV10's, and its conduction-band bottom 0.03 eV above r²SCAN+rVV10's, whose gap is 0.54 eV with the supercell's settings. These values leave out spin–orbit coupling, which narrows the ground state's gap by 0.33 eV. Unless it is said below, a deep level stays put while those edges move, so its depth changes by that edge's shift.", "The level (+2/0) is where those two charges cross, but the charge +1 may be stable between them, since not every starting structure settled in the search for a distortion that traps its electron. The charge of 0 may not be stable at all, since the state at a charge of +1 may lie lower.", "At a charge of +2, its 3 nearest Sb (at first 2.81 Å away) move about 0.15 Å outwards. At a charge of 0, its 3 nearest Sb (at first 2.81 Å away) move about 0.05 Å inwards.", "These energies put the crystal 9 meV per atom above its competing phases of other formulas, which is within the functional's error, so it is taken as level with them, which narrows the chemical potentials' range or fixes them.", "No run was made at a negative charge, since the search stops where PBEsol shows no level of the defect's own for more electrons, so such a state isn't ruled out. Not every starting structure settled in the search for a distortion that traps an electron at a charge of +2, so a lower state at a charge of +1 may have been missed.", "These further numbers aren't settled. With a calculated band mass of 0.84 free-electron masses, a hydrogen-like model would bind the electron at a charge of +1 by under 0.01 eV.", "A separate search, for the crystal's doping limits, found this defect lower, with a formation energy at the valence-band top of 2.10 eV at a charge of −2, though perhaps on another site. So a stable charge or a level may be missing or wrong here.", "The remaining notes are on the crystal's structure and ground state.", "Learned potentials relaxed some other structures of this formula and put them higher, and DFT didn't calculate them, so one may still be lower."]}, "run_times": {"this_property": ["Our DFT code, r²SCAN single point, 2 runs (5 atoms): 7 s (100 k-points) and 10 s (338 k-points) on 4 vCPUs (AMD EPYC).", "Our DFT code, r²SCAN single point with band energies, 4 runs (5 atoms): from 7 s (144 k-points, bands at 4 k-points) to 17 s (200 k-points, bands at 104 k-points) on 4 vCPUs (AMD EPYC), summing to 45 s.", "Our DFT code, HSE06 single point with band energies (5 atoms, 121 k-points, bands at 8 k-points): 1.9 min on 16 vCPUs (AMD EPYC).", "Our DFT code, r²SCAN DFPT Γ-point phonons, permittivity and Born charges with their ground state (5 atoms, 338 k-points, 3,267-point k-mesh for the density and further k-points of its own for the field's response): 74 s on 16 vCPUs (AMD EPYC).", "pydefect, finite-size charge corrections, 6 runs: 2 to 3 s each on 4 vCPUs (AMD EPYC), summing to 14 s.", "Its runs, timed or not, include those on the perfect crystal, and any on an element, but not those behind its hull of competing phases."]}}